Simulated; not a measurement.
{"formula": "LaCo2As2", "space_group": "I4/mmm", "property": "magnetic ground state among collinear orders", "method": {"name": "r²SCAN", "program": "dft", "known_error": "On metals of V to Ni other than oxides and halides in our tests, it told rightly whether a magnet has a net moment or is an antiferromagnet in 82 of 96, made strong magnets' net moments 14% too large on average, and gave moments to 13 of 22 that have no magnetic order."}, "notes": ["The moments are spins alone, and a site's is that within a sphere whose radius is about 0.4 of its atom's shortest bond.", "Moments that are too large can reverse the polarisation's sign, as they do in iron.", "r²SCAN puts the magnetic metals Cr, Fe and Co too low in energy beside many of their compounds, so one that has been made can seem unstable, most of all where that element is among its competing phases.", "In our tests r²SCAN made most magnetic metals' net moments too large, a few by over half. A weak moment can be several times too large, and even a large one may not be real."], "caution": "Some of these results are doubtful; see the notes after them.", "structure": {"cell": {"a": 4.075, "c": 10.392}, "sites": [["La", "2a", 0, 0, 0], ["Co", "4d", 0, 0.5, 0.25], ["As", "4e", 0, 0, 0.359]], "relaxed_in": "r²SCAN", "starting_structure": "a calculated one from the Materials Project"}, "values": {"magnetic_order": "ferromagnetic", "kind_of_order_is_decided_in_this_method": true, "net_moment_μB_per_formula_unit": 2.03, "magnetisation_T": 0.27, "site_moments_μB": {"Co": 1.04}, "spin_polarisation_at_fermi_level_percent": -2, "list_of_orders": [{"order": "parallel spins", "energy_meV_per_magnetic_atom": 0}, {"order": "spins opposed in none of the Co–Co pairs at 2.88 Å and all at 5.22 Å", "energy_meV_per_magnetic_atom": 8.1}, {"order": "spins opposed in 1/4 of the Co–Co pairs at 2.88 Å and none at 5.22 Å", "energy_meV_per_magnetic_atom": 31}, {"order": "spins opposed in half of the Co–Co pairs at 2.88 Å and half at 5.22 Å", "energy_meV_per_magnetic_atom": 73}, {"order": "spins opposed in all of the Co–Co pairs at 2.88 Å and none at 5.22 Å (0.8 μB on Co)", "energy_meV_per_magnetic_atom": 192}]}, "measured": ["The measured net moment is 0.88 μB per formula unit, with 1.98 Co atoms per formula unit, at 10 K, from the magnetisation in a field, on a polycrystal (Shen et al., arXiv:1411.2788, 2014).", "A measured moment includes the orbital part, which a calculation without spin–orbit coupling leaves out.", "Measured: net moment 0.176 μB/atom (with 1.98 Co atoms per formula unit, at 10 K, from the magnetisation in a field, on a polycrystal).", "Measured: saturation moment per atom 0.2 μB (single crystal, 2 K, magnetization against field)."], "ground_state": {"method": "r²SCAN", "program": "dft", "energy_above_hull_meV_per_atom": 59}, "notes_on_the_results": {"notes": ["By their coarse meshes of k-points, the list's energies can be several meV off.", "The polarisation is averaged over about 0.1 eV, and is negative since it favours the minority spin.", "Learned potentials relaxed some other structures of this formula and put them higher, and DFT didn't calculate them, so one may still be lower.", "This is the lowest state found from ten collinear starts. The list's distances and energies, per Co, are from rougher runs with fewer k-points, on the structure relaxed from parallel spins. With the two compared states relaxed and with the full k-points, the best other state lies 5.6 meV per Co higher. The list leaves out further states, from +84 up."]}}